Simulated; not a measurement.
{"formula": "Nd3CuGeS7", "space_group": "P6_3", "property": "surface energy and band edges", "of": {"face": "(1 1 -2 1)", "terminations": ["S, with S at 0.57 Å and Ge at 0.92 Å beneath it as cut", "S, with S at 0.28 Å and S at 0.86 Å beneath it as cut"]}, "method": {"name": "r²SCAN on a slab", "program": "our DFT code"}, "notes": ["The cut isn't flat, but goes round some atoms.", "The cut breaks 13.1 Nd–S (2.84 to 3.19 Å) and 0.7 Ge–S (2.23 Å) bonds per nm², besides 1.5 Nd–Cu (3.20 Å) and 0.7 Cu–Cu (2.93 Å) contacts, for the two new faces together.", "The slab's two sides differ, so its energy and stress are their means, and any pair of numbers is in the order of the terminations.", "The slab is bare and stoichiometric. A learned potential (PET-OMat) chose its cut.", "The remaining notes are on the crystal's structure and ground state.", "Nd is calculated as trivalent, with its 4f electrons held in the core, so their moment and levels are left out. Its PAW file is pslibrary's, regenerated with an added f projector that was set by agreement with VASP.", "r²SCAN puts Cu's and Ag's filled d levels too high, so such a compound's gap is typically 0.6 to 1.1 eV too narrow, and can close."], "caution": "Some of these results are doubtful; see the notes after them.", "values": {"mean_surface_energy_J_per_m2": null, "ionisation_energy_eV": null, "electron_affinity_eV": null}, "structure": {"cell": {"a": 10.191, "c": 5.857}, "sites": [["Nd", "6c", 0.1276, 0.3567, 0], ["Cu", "2a", 0, 0, 0.4686], ["Ge", "2b", "1/3", "2/3", 0.5832], ["S", "2b", "1/3", "2/3", 0.2106], ["S", "6c", 0.0905, 0.2514, 0.4795], ["S", "6c", 0.1051, 0.5838, 0.7354]], "relaxed_in": "r²SCAN", "starting_structure": "a calculated one from the Materials Project", "slab": {"atoms": 120, "thickness_A": 19.2, "surface_cell": {"a": 11.75, "b": 11.75, "gamma": 97.3}}}, "ground_state": {"method": "r²SCAN", "program": "our DFT code", "energy_above_hull_meV_per_atom": 0, "magnetic_order_without_4f_moments": "none"}, "notes_on_the_results": {"notes": ["As cut, the slab has an electric field inside, from a polar cut or from charge that passes between its sides, and it wasn't relaxed. Another termination of this face needn't have one. Such a field tilts a slab's levels, and makes its energy depend on its thickness. So its figures are unreliable, and none is given as a value."], "on_the_method": {"known_error": "None applies, since it gives no value."}}, "run_times": {"this_property": ["The learned potential PET-OMat, first guess at the structure, which DFT may not use (24 atoms): 10 s on 4 vCPUs (AMD EPYC).", "The learned potential PET-OMat, screening and relaxations of candidate slabs, 5 runs (at most 128 atoms): from 70 s (1 face) to 6.8 min (13 faces) on 16 vCPUs, summing to 14 min.", "Our DFT code, r²SCAN relaxation in a fixed cell, 6 runs (cell with vacuum): from 34 s (48 atoms, 6 k-points, 5 steps) to 62 s (72 atoms, 6 k-points, 5 steps) on 16 vCPUs (Intel Xeon), summing to 5.2 min.", "Our DFT code, r²SCAN single point, 23 runs: from 17 s (48 atoms, 6 k-points, cell with vacuum) to 32 min (120 atoms, 30 k-points, cell with vacuum) on 16 vCPUs, summing to 2.1 h.", "Our DFT code, r²SCAN single point, 7 runs: from 19 s (24 atoms, 20 k-points) to 1.7 min (48 atoms, 3 k-points, cell with vacuum) on 4 vCPUs (Intel Xeon), summing to 7.3 min.", "Our DFT code, r²SCAN single point with band energies, 3 runs (72 atoms, 8 k-points, bands at 18 k-points, cell with vacuum): 2.4 to 4.6 min each on 16 vCPUs (Intel Xeon), summing to 10 min.", "Our DFT code, r²SCAN single point with band energies, 2 runs (24 atoms, bands at 1 k-point): 14 s (16 k-points) and 30 s (36 k-points) on 4 vCPUs (Intel Xeon).", "Our DFT code, HSE06 single point with band energies (24 atoms, 36 k-points, bands at 3 k-points): 5.1 min on 16 vCPUs (Intel Xeon).", "Our DFT code, HSE06 single point, 3 runs (48 atoms, cell with vacuum): from 13 min (3 k-points) to 52 min (6 k-points) on 16 vCPUs (Intel Xeon), summing to 82 min.", "Together these used 66 vCPU-hours.", "These runs were for 9 cuts of its faces together."]}}